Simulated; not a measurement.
{"formula": "Fe5RhPt4", "space_group": "Pmmm", "property": "magnetic ground state among collinear orders", "method": {"name": "r²SCAN", "program": "dft", "known_error": "On metals of V to Ni other than oxides and halides in our tests, it told rightly whether a magnet has a net moment or is an antiferromagnet in 82 of 96, made strong magnets' net moments 14% too large on average, and gave moments to 13 of 22 that have no magnetic order. Its competing phases and elements may have used any of our builds. Put on one zero, their energies agreed within 0.13 meV per atom in nine of ten, but about one magnetic run in fifty ended in another state."}, "notes": ["The moments are spins alone, and a site's is that within a sphere whose radius is about 0.4 of its atom's shortest bond.", "A label such as Fe1 counts that element's sites, in the structure's order.", "The values with spin–orbit coupling rest on a further run, with no atom moved and the spins started along c. All the others leave it out.", "r²SCAN puts the magnetic metals Cr, Fe and Co too low in energy beside many of their compounds, so one that has been made can seem unstable, most of all where that element is among its competing phases.", "Plain r²SCAN's moments in the antiferromagnetic metals that we tested were about right where the measured ones are large, but 1 to 2 μB too high where those are about 2 μB or less. Plain r²SCAN also gives moments, small or large, to many metals that have no magnetic order."], "caution": "Some of these results are doubtful; see the notes after them.", "values": {"magnetic_order": "antiferromagnetic", "kind_of_order_is_decided_in_this_method": false, "net_moment_μB_per_formula_unit": 0.0, "site_moments_μB": {"Fe1": [3.34, -3.34], "Fe2": [3.34, -3.34], "Fe3": [3.33, -3.33]}, "with_spin_orbit": {"sizes_of_spin_moments_μB": {"Fe": 3.33}}, "without_it_on_the_same_k_points": {"sizes_of_spin_moments_μB": {"Fe": 3.34}}, "list_of_orders": [{"order": "parallel spins", "energy_meV_per_magnetic_atom": 0}, {"order": "the ground state's order (spins opposed in all of the Fe3–Fe3 pairs at 2.67 Å, all of the Fe1–Fe2 pairs at 2.75 Å, all of the Fe1–Fe1 pairs at 2.75 Å, all of the Fe2–Fe3 pairs at 2.79 Å and all of the Fe1–Fe1 pairs at 3.65 Å)", "energy_meV_per_magnetic_atom": 6.6}, {"order": "spins opposed in none of the Fe3–Fe3 pairs at 2.67 Å, none of the Fe1–Fe2 pairs at 2.75 Å, all of the Fe1–Fe1 pairs at 2.75 Å, none of the Fe2–Fe3 pairs at 2.79 Å and none of the Fe1–Fe1 pairs at 3.65 Å", "energy_meV_per_magnetic_atom": 12.7}]}, "structure": {"cell": {"a": 2.779, "b": 3.562, "c": 13.913}, "sites": [["Fe", "1a", 0, 0, 0], ["Fe", "2q", 0, 0, 0.202], ["Fe", "2q", 0, 0, 0.4043], ["Rh", "1h", 0.5, 0.5, 0.5], ["Pt", "2t", 0.5, 0.5, 0.1005], ["Pt", "2t", 0.5, 0.5, 0.3017]], "relaxed_in": "r²SCAN", "starting_structure": "a calculated one from the Alexandria database"}, "ground_state": {"method": "r²SCAN", "program": "dft", "energy_above_hull_meV_per_atom": 24}, "notes_on_the_results": {"notes": ["By their coarse meshes of k-points, the list's energies can be several meV off.", "The magnetic order is undecided, since the lowest states are too close to rank with confidence. One of them has a net moment of 18.4 μB per formula unit, and the values are for another. Spins are opposed in all of the Fe3–Fe3 pairs at 2.66 Å and in all of the Fe1–Fe1 pairs at 2.78 Å.", "This is the lowest state found from 36 collinear starts. The list's distances and energies, per Fe, are from rougher runs with fewer k-points, on the structure relaxed from parallel spins. With the two compared states relaxed and with the full k-points, this state lies 3.8 meV per Fe below parallel spins. The list leaves out further states, from +13.0 up.", "This order ends lower than in the list, after a relaxation that strains the crystal by up to 2.4%."]}}